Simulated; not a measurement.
{"formula": "Ti3Fe20B6", "space_group": "Fm-3m", "property": "Bader charges", "method": {"name": "r²SCAN, with Bader's analysis of the density", "program": "our DFT code", "known_error": "In our tests on over 100 crystals, our DFT code's and VASP's mean charges of an element differed by 0.01 e in the median, and by about 0.3 e at most, in perchlorates, where our DFT code's match a calculation with all the electrons."}, "notes": ["Sites are numbered by element in the order of the structure's list, and are given only where an element's atoms differ by 0.05 e or more.", "A Bader charge is not an oxidation state: in a salt it's usually smaller, and in an alloy it also counts how the atoms share the space.", "Our own script averages the atoms' charges, and gives any maximum of the density on a bond between two like atoms of a non-metal or metalloid to those atoms.", "Electrons between the atoms, as in an electride, count as an atom's unless the density has a maximum there.", "The remaining notes are on the crystal's structure and ground state.", "r²SCAN puts the magnetic metals Cr, Fe and Co too low in energy beside many of their compounds, so one that has been made can seem unstable, most of all where that element is among its competing phases.", "r²SCAN can give a metal moments that are too large, or that the real one lacks, and can choose the wrong order."], "values": {"mean_charges_e": {"Ti": 1.36, "Fe": 0.08, "B": -0.95}, "charges_of_unlike_sites_e": {"Fe1": 0.13, "Fe2": 0.05}, "mean_basin_volumes_Å3": {"Ti": 9.7, "Fe": 11.3, "B": 9.0}}, "structure": {"cell": {"a": 10.73}, "sites": [["Ti", "4a", 0, 0, 0], ["Ti", "8c", 0.25, 0.25, 0.25], ["Fe", "32f", 0.3845, 0.3845, 0.3845], ["Fe", "48h", 0, 0.1738, 0.1738], ["B", "24e", 0.2704, 0, 0]], "relaxed_in": "r²SCAN", "starting_structure": "a guess, made by putting other elements into a known structure and scaling its cell"}, "ground_state": {"method": "r²SCAN", "program": "our DFT code", "energy_above_hull_meV_per_atom": 112, "magnetic_order": "ferrimagnetic"}, "run_times": {"this_property": ["Our DFT code, r²SCAN single point with Bader charges (29 atoms, 7×7×7 k-mesh, spin-polarised): 96 s on 16 vCPUs (Intel Xeon)."]}}